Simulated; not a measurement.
{"formula": "RbK3Tl4Br8", "space_group": "R-3m", "property": "band gap", "method": {"name": "HSE06, without phonons or spin–orbit coupling, but for the values that name the coupling", "program": "dft", "known_error": "In our tests on ten halides of Tl or Pb, HSE06 without spin–orbit coupling missed the measured gap by 0.3 eV on average, either way."}, "notes": ["Whether the gap is direct is left open, since the calculated cell is nearly 4 copies of a smaller one, whose bands it folds together.", "The change that spin–orbit coupling makes to the gap is from HSE06 made self-consistent with it.", "In our tests on five halides of Tl or Pb, HSE06's gap with the coupling was 0.4 to 1.0 eV narrower than the measured one."], "values": {"band_gap_eV": 4.03, "gap_type": null, "least_direct_gap_eV": null, "band_gap_with_spin_orbit_eV": 3.82}, "structure": {"cell": {"a": 9.328, "c": 23.074}, "sites": [["Rb", "3a", 0, 0, 0], ["K", "9e", 0.5, 0, 0], ["Tl", "3b", 0, 0, 0.5], ["Tl", "9d", 0.5, 0, 0.5], ["Br", "6c", 0, 0, 0.2522], ["Br", "18h", 0.1638, 0.8362, 0.5842]], "relaxed_in": "r²SCAN+rVV10", "starting_structure": "a calculated one from the Alexandria database"}, "ground_state": {"method": "r²SCAN+rVV10", "program": "dft", "energy_above_hull_meV_per_atom": 22, "band_gap_eV": 3.53, "band_gap_with_spin_orbit_eV": 3.31, "magnetic_order": "none"}, "run_times": {"this_property": ["HSE06 single point with band energies, 2 runs (16 atoms, bands at 1 k-point): 8 s (2×2×2 k-mesh) and 10 s (9 k-points) on 16 vCPUs (AMD EPYC).", "HSE06+SOC single point with band energies (16 atoms, 9 k-points, bands at 1 k-point): 57 s on 32 vCPUs (Intel Xeon).", "Together these used 35 vCPU-minutes."]}}